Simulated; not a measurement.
{"formula": "Ca2CeWO6", "space_group": "R-3", "property": "magnetic ground state among collinear orders", "method": {"name": "r²SCAN+U (U = 1 eV on Ce and 3 eV on W)", "program": "dft", "known_error": "On oxides and halides of Ce and uranium we have tested it on only two measured magnets, which are too few to give its error."}, "notes": ["The moments are spins alone, and a site's is that within a sphere whose radius is about 0.4 of its atom's shortest bond. That holds only a third to three quarters of a 4d or 5d ion's spin.", "The values with spin–orbit coupling rest on a further run, with no atom moved and the spins started along c. All the others leave it out. A small change in Ce's spin doesn't show that the coupling matters little.", "The electrons with a U may settle in several states, and this is the lowest that a search found in this cell. The moment on Ce is the spin alone, without the orbital moment, which opposes the spin and is usually larger.", "The gap in r²SCAN+U may be too narrow, but a U on Mo or W can also open a gap in a crystal that is really a metal.", "The magnetic orders were compared without spin–orbit coupling, which is strong on W, and can change which is lowest."], "caution": "Some of these results are doubtful; see the notes after them.", "values": {"magnetic_order": "ferromagnetic", "kind_of_order_is_decided_in_this_method": true, "net_moment_μB_per_formula_unit": 2.0, "magnetisation_T": 0.17, "site_moments_μB": {"Ce": 0.95, "W": 0.44}, "with_spin_orbit": {"sizes_of_spin_moments_μB": {"Ce": 0.93, "W": 0.41}, "net_spin_moment_μB_per_formula_unit": 1.93}, "without_it_on_the_same_k_points": {"sizes_of_spin_moments_μB": {"Ce": 0.95, "W": 0.44}, "net_spin_moment_μB_per_formula_unit": 2.0}, "list_of_orders": [{"order": "parallel spins", "energy_meV_per_magnetic_atom": 0}, {"order": "spins opposed in 2/3 of the W–W pairs at 5.75 Å and 1/3 of the Ce–W pairs at 4.13 Å", "energy_meV_per_magnetic_atom": 2.4}, {"order": "spins opposed in 1/3 of the W–W pairs at 5.75 Å and half of the Ce–W pairs at 4.13 Å", "energy_meV_per_magnetic_atom": 2.5}, {"order": "spins opposed in all of the W–W pairs at 5.75 Å and half of the Ce–W pairs at 4.13 Å", "energy_meV_per_magnetic_atom": 3.4}, {"order": "Ce opposed to W (spins opposed in none of the W–W pairs at 5.75 Å and all of the Ce–W pairs at 4.13 Å)", "energy_meV_per_magnetic_atom": 4.9}]}, "structure": {"cell": {"a": 5.919, "c": 13.873}, "sites": [["Ca", "6c", 0, 0, 0.2779], ["Ce", "3a", 0, 0, 0], ["W", "3b", 0, 0, 0.5], ["O", "18f", 0.0461, 0.4079, 0.249]], "relaxed_in": "r²SCAN+U (U = 1 eV on Ce and 3 eV on W)", "starting_structure": "a calculated one from the Alexandria database"}, "ground_state": {"method": "r²SCAN+U", "program": "dft", "energy_above_hull_meV_per_atom": 124}, "notes_on_the_results": {"notes": ["By their coarse meshes of k-points, the list's energies can be several meV off.", "One compound that might be among its lowest competing phases, Ce₁₆O₂₇ (from the Materials Project, space group P1, with 86 atoms in its primitive cell), went uncalculated, so the energy above the hull may be too low.", "The lowest calculated mixture of competing phases rests on the fitted energy of W, with which that metal's compounds are usually off by 0.1 eV for each of its atoms, and seldom by over 0.3. Alloys and other metal-rich compounds of W are left out in r²SCAN+U, and one of them might lower the mixture.", "This is the lowest state found from eight collinear starts. The list's distances and energies, per Ce or W atom, are from rougher runs with fewer k-points, on the structure relaxed from parallel spins. With the full k-points, and relaxed only where that promised a gain, the best other state lies 2.4 meV per Ce or W atom higher. The list leaves out further states, from +3.1 up."]}}